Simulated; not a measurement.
{"formula": "Cs2(H3PO4)(SeO4)", "space_group": "P2_1/c", "property": "elastic stiffness", "method": {"name": "r²SCAN, from the stresses under strains of about 1% with the atoms relaxed, at 0 K", "program": "dft", "known_error": "In our tests of r²SCAN on semiconductors and insulators without moments, the bulk modulus was typically 6% from the measured one (167 crystals), and the shear modulus 4%, mostly too high (57)."}, "notes": ["The constants are the independent ones, in Voigt's notation, with x along a and y in the plane of a and b.", "The first three moduli are a polycrystal's, as Hill's means of Reuss's and Voigt's bounds, and they give the sound speeds and the Debye temperature. The hydrostatic bulk modulus is a single crystal's, in the limit of zero pressure. The minimum conductivity is Cahill's estimate of what vibrations alone would carry in the same solid fully disordered, at high temperature, and isn't the crystal's.", "An elastically stable crystal can still have unstable vibrations.", "The remaining notes are on the crystal's structure and ground state.", "The gap in r²SCAN is typically 20 to 30% too narrow, by our tests."], "caution": "Some of these results are doubtful; see the notes after them.", "values": {"bulk_modulus_GPa": 20.4, "shear_modulus_GPa": 7.2, "young_modulus_GPa": 19.3, "poisson_ratio": 0.34, "elastically_stable": true, "elastic_constants_GPa": {"C11": 27.0, "C12": 8.5, "C13": 20.2, "C22": 45.3, "C23": 13.7, "C33": 29.0, "C44": 6.6, "C55": 15.0, "C66": 4.7, "C15": 0.3, "C25": 3.9, "C35": -4.9, "C46": 2.8}, "density_g_per_cm3": 3.42, "hydrostatic_bulk_modulus_GPa": 20.2, "bulk_modulus_bounds_GPa": [20.2, 20.7], "shear_modulus_bounds_GPa": [5.2, 9.2], "universal_anisotropy_index": 3.9, "bulk_over_shear_modulus": 2.85, "young_moduli_along_x_y_z_GPa": [11.8, 35.5, 10.3], "linear_compressibilities_along_x_y_z_per_TPa": [24.9, 14.4, 10.2], "longitudinal_sound_speed_km_per_s": 2.96, "transverse_sound_speed_km_per_s": 1.45, "mean_sound_speed_km_per_s": 1.63, "debye_temperature_K": 191, "minimum_lattice_thermal_conductivity_W_per_m_K": 0.51}, "structure": {"cell": {"a": 12.243, "b": 7.906, "c": 10.163, "beta": 90.7}, "sites": [["Cs", "4e", 0.0567, 0.1581, 0.3288], ["Cs", "4e", 0.4446, 0.6574, 0.6778], ["H", "4e", 0.1899, 0.0531, 0.0681], ["H", "4e", 0.2354, 0.5098, 0.2678], ["H", "4e", 0.298, 0.626, 0.928], ["P", "4e", 0.1751, 0.6675, 0.4346], ["Se", "4e", 0.3192, 0.1592, 0.5633], ["O", "4e", 0.0863, 0.7058, 0.9244], ["O", "4e", 0.1705, 0.5719, 0.5702], ["O", "4e", 0.1685, 0.5266, 0.3263], ["O", "4e", 0.1996, 0.2471, 0.0804], ["O", "4e", 0.2928, 0.7444, 0.4236], ["O", "4e", 0.3206, 0.061, 0.4193], ["O", "4e", 0.3336, 0.0159, 0.6815], ["O", "4e", 0.4191, 0.2043, 0.0721]], "relaxed_in": "r²SCAN", "starting_structure": "a calculated one from the Materials Project"}, "ground_state": {"method": "r²SCAN", "program": "dft", "energy_above_hull_meV_per_atom": 0, "magnetic_order": "none"}, "notes_on_the_results": {"notes": ["The crystal is so anisotropic that its polycrystal's shear modulus, and what follows from that, is only a rough guide."]}, "run_times": {"this_property": ["r²SCAN relaxation in a fixed cell for the elastic constants, 9 runs (60 atoms, 24 k-points): from 33 s (5 steps) to 91 s (8 steps) on 16 vCPUs (Intel Xeon), summing to 11 min."]}}